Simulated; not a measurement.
{"property": "energy of a planar fault", "host": "SiC", "host_structure": "4H", "fault": "single Shockley stacking fault (3,1) on (0 0 0 1)", "condition": "+2% of biaxial strain", "series": ["The single Shockley stacking fault (3,1) on (0 0 0 1) in 4H-SiC, by biaxial strain"], "definition": "The energy is the excess over the perfect crystal, for each unit of the fault's area. The fault's numbers are Zhdanov's, counted towards the Si face. The strain lies in the fault's plane, and the crystal is free along the normal.", "method": "r²SCAN, with plane waves and PAW, in a periodic cell of 40 atoms with no vacuum, and one fault in its 50 Å. The stacking defines the structure, so none was searched for. The atoms and the cell relaxed along the normal, keeping the threefold symmetry. The plane waves faded out smoothly about a cutoff of 390 eV, with Gaussian smearing of 0.01 eV, and energies are taken to zero width. It was relaxed on 9×9×1 k-points, and its energy is on 15×15×1. The DFT code's search for lower electronic states ran on each final structure, and included magnetic ones. HSE06, PBEsol and LDA repeated it as single points on r²SCAN's structures, at 390, 390 and 390 eV. The structures were scaled by 1.000 for PBEsol and 0.994 for LDA, which brings the pure host to that functional's own volume. HSE06 took the coarser mesh, and its energies add r²SCAN's change from that to the finer one. TASK gave band edges alone. There is no spin–orbit coupling, and no vibration or temperature. Neighbours are listed out to 2.30 Å, or to 1.22 times the nearest one's distance if that is more.", "known_errors": "Against measured intrinsic, I2 and single Shockley faults in 20 semiconductors, the median error was 10% (6 mJ/m²) in r²SCAN, 11% in HSE06, 18% in PBEsol and 29% in LDA. r²SCAN missed by a factor of 1.7 to 4.6 in ZnO, where it was low, and in GaN, InN, BeO, ZnS and ZnSe, where it was high. Other stackings' energies weren't checked. Cells half as long again moved 14 faults' energies by 1.2 mJ/m² (0.5%) on average, and at most by 9 (2.5%). The effect of strain or of carriers hasn't been checked against measurements.", "fault_energy_mJ_per_m2": {"r2SCAN": 14.0, "HSE06": 13.6, "PBEsol": 16.2, "LDA": 16.6}, "agreement": "The methods agree on the sign. They span 3, or 20% of their mean size.", "band_edges": {"about": "These are one-electron levels of the repeated cell, with no exciton. Each shift is from the perfect crystal's edge, aligned by the atoms' potentials midway between faults, and a narrowing over the gap means that the bands overlap. r²SCAN looked for the edges at the crystal's valleys and along lines of the plane's zone, and the other functionals took its best k-points, which are in the cell's first two reciprocal vectors. A share is a level's within 8 Å of a fault's middle, where 30% of the atoms lie. A level that the fault binds weakly or repels depends on the faults' spacing, and on the field that their steps of potential leave between them. A shift away from the gap comes from the repetition, and a lone fault has none. Against 12 measured falls of an exciton's energy at stacking faults, HSE06's narrowing had a median error of 23% (0.03 eV). It was within 15% for six of seven faults in 4H-SiC and 78% too large for the (4,1) fault, and 31 to 52% too small in GaN, ZnO and GaAs. Other boundaries' levels weren't checked. Cells half as long again moved five narrowings by 0.02 eV (14%) on average, and more than doubled 3C-SiC's, which is polar.", "HSE06": {"perfect_gap_eV": 3.056, "narrowing_eV": 0.253, "last_filled_level": {"shift_eV": -0.007, "share_near_a_fault": 0.27, "k_in_the_plane": [0.0, 0.0]}, "first_empty_level": {"shift_eV": -0.26, "share_near_a_fault": 0.96, "k_in_the_plane": [0.5, 0.0]}}, "r2SCAN": {"perfect_gap_eV": 2.528, "narrowing_eV": 0.25, "last_filled_level": {"shift_eV": -0.007, "share_near_a_fault": 0.27, "k_in_the_plane": [0.0, 0.0]}, "first_empty_level": {"shift_eV": -0.256, "share_near_a_fault": 0.96, "k_in_the_plane": [0.5, 0.0]}}, "TASK": {"perfect_gap_eV": 2.92, "narrowing_eV": 0.304, "last_filled_level": {"shift_eV": -0.007, "share_near_a_fault": 0.27, "k_in_the_plane": [0.0, 0.0]}, "first_empty_level": {"shift_eV": -0.312, "share_near_a_fault": 0.96, "k_in_the_plane": [0.5, 0.0]}}, "agreement_on_the_narrowing": "The methods agree on the sign. They span 0.054, or 20% of their mean size."}, "rise_in_an_electron's_potential_energy_across_the_fault_towards_the_cation_face_eV": {"r2SCAN": -0.005, "HSE06": -0.005, "PBEsol": -0.004, "LDA": -0.004}, "at_the_fault_r2SCAN": {"energy_for_each_cell_of_the_plane_meV": 7.5, "area_of_that_cell_ang2": 8.53, "on_the_coarser_mesh_mJ_per_m2": 14.0, "expansion_along_the_normal_ang": 0.001, "layers_by_cubic_or_hexagonal_stacking": "hchchchchcchhchchchc", "nearest_inequivalent_atoms": [{"element": "C", "height_ang": -4.07, "stacking": "hexagonal", "neighbours_ang": "1 Si at 1.899, 3 Si at 1.913", "bader_charge_e": -2.85}, {"element": "Si", "height_ang": -3.46, "stacking": "cubic", "neighbours_ang": "1 C at 1.893, 3 C at 1.913", "bader_charge_e": 2.86}, {"element": "C", "height_ang": -1.57, "stacking": "cubic", "neighbours_ang": "1 Si at 1.893, 3 Si at 1.913", "bader_charge_e": -2.85}, {"element": "Si", "height_ang": -0.95, "stacking": "cubic", "neighbours_ang": "1 C at 1.893, 3 C at 1.913", "bader_charge_e": 2.85}, {"element": "C", "height_ang": 0.94, "stacking": "cubic", "neighbours_ang": "1 Si at 1.893, 3 Si at 1.915", "bader_charge_e": -2.85}, {"element": "Si", "height_ang": 1.56, "stacking": "hexagonal", "neighbours_ang": "1 C at 1.898, 3 C at 1.915", "bader_charge_e": 2.85}, {"element": "C", "height_ang": 3.45, "stacking": "hexagonal", "neighbours_ang": "1 Si at 1.898, 3 Si at 1.915", "bader_charge_e": -2.86}, {"element": "Si", "height_ang": 4.07, "stacking": "hexagonal", "neighbours_ang": "1 C at 1.898, 3 C at 1.915", "bader_charge_e": 2.86}]}, "perfect_crystal_r2SCAN": {"space_group": "P6_3mc (186)", "unstrained_cell_to_which_the_indices_refer": {"a_ang": 3.078, "b_ang": 3.078, "c_ang": 10.076, "alpha": 90.0, "beta": 90.0, "gamma": 120.0}, "bulk_modulus_at_fixed_shape_and_sites_GPa": 227, "unstrained_gap_eV": 2.61, "stress_xx_yy_zz_GPa_tension_positive": [11.4, 11.4, 0.0], "atoms": [{"element": "C", "neighbours_ang": "1 Si at 1.899, 3 Si at 1.913", "bader_charge_e": -2.85}, {"element": "Si", "neighbours_ang": "1 C at 1.892, 3 C at 1.913", "bader_charge_e": 2.86}, {"element": "Si", "neighbours_ang": "1 C at 1.899, 3 C at 1.916", "bader_charge_e": 2.84}]}, "structure_r2SCAN": {"space_group": "R3m (160)", "cell_ang": [[3.139, 0.0, 0.0], [1.57, 2.719, 0.0], [-1.57, -0.906, 50.214]], "atoms_ang": ["Si 0.000 0.000 0.001", "C 0.000 0.000 1.899", "Si 1.570 0.906 2.510", "C 1.570 0.906 4.402", "Si 3.139 1.812 5.022", "C 3.139 1.812 6.921", "Si 1.570 0.906 7.532", "C 1.570 0.906 9.423", "Si 0.000 0.000 10.043", "C 0.000 0.000 11.942", "Si 1.570 0.906 12.553", "C 1.570 0.906 14.445", "Si 3.139 1.812 15.064", "C 3.139 1.812 16.963", "Si 1.570 0.906 17.574", "C 1.570 0.906 19.466", "Si 0.000 0.000 20.086", "C 0.000 0.000 21.984", "Si 1.570 0.906 22.596", "C 1.570 0.906 24.488", "Si 3.139 1.812 25.102", "C 3.139 1.812 26.994", "Si 0.000 0.000 27.614", "C 0.000 0.000 29.511", "Si 3.139 1.812 30.129", "C 3.139 1.812 32.028", "Si 0.000 0.000 32.639", "C 0.000 0.000 34.531", "Si 1.570 0.906 35.151", "C 1.570 0.906 37.050", "Si 0.000 0.000 37.661", "C 0.000 0.000 39.552", "Si 3.139 1.812 40.172", "C 3.139 1.812 42.071", "Si 0.000 0.000 42.682", "C 0.000 0.000 44.574", "Si 1.570 0.906 45.193", "C 1.570 0.906 47.092", "Si 0.000 0.000 47.703", "C 0.000 0.000 49.595"]}, "run_times": ["r²SCAN relaxation of the perfect crystal, in the DFT code (8 atoms): 12 s on 8 vCPUs (AMD EPYC).", "r²SCAN relaxation of a fault, with single points of it and of the perfect crystal, in the DFT code (40 atoms): 100 s on 16 vCPUs (AMD EPYC).", "HSE06 single points on r²SCAN's structures, in the DFT code (40 atoms): 17 s on one H200.", "PBEsol search for the perfect crystal's volume, in the DFT code (8 atoms): 4 s on 8 vCPUs (AMD EPYC).", "PBEsol single points on r²SCAN's structures, in the DFT code (40 atoms): 38 s on 16 vCPUs (AMD EPYC).", "LDA search for the perfect crystal's volume, in the DFT code (8 atoms): 5 s on 8 vCPUs (AMD EPYC).", "LDA single points on r²SCAN's structures, in the DFT code (40 atoms): 39 s on 16 vCPUs (AMD EPYC).", "TASK single points on r²SCAN's structures, in the DFT code (40 atoms): 82 s on 16 vCPUs (AMD EPYC)."]}